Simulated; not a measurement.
{"formula": "ScGe", "space_group": "Cmcm", "property": "optical response and colour of a metal", "method": {"name": "r²SCAN", "program": "dft", "known_error": "In our tests on 21 metals, its reflectance near 633 nm missed the measured one by 4 percentage points in the median, but by 19 to 28 in copper, TiN and AuAl₂, and in an earlier test by 38 in VN."}, "notes": ["The spectrum is that of independent particles, without local fields or spin–orbit coupling. The free electrons' damping isn't calculated, but taken as 0.1 eV. The transitions between bands are smeared by 0.1 eV, and their lifetimes, which would smooth peaks and dips, are left out.", "A reflectance is a flat surface's at normal incidence, and the colour is that of its mirror reflection in daylight. They and ε are means over polarisations. The film is free-standing and has that mean ε, and the sunlight is AM1.5G. The sphere is far smaller than the wavelength, and a value for a range is a mean over photon energy. The dip is the lowest clear local minimum from 390 to 750 nm, and its place is only rough.", "The lowest plasmon is taken as the first energy at which ε₁ rises through zero with an ε₂ under 2, or under 5 if that zero is sharp. The strongest peak of energy loss can lie far higher. Over 8 eV ε₁ often grazes zero, so the plasmon can be many eV wide, and another zero could have counted. Its energy hasn't been tested against measurement.", "The remaining notes are on the crystal's structure and ground state.", "A crystal with this formula and space group has been made, but this one began from another, predicted structure, and needn't have the same arrangement of atoms."], "caution": "The crystal's structure or ground state is in some doubt; see the notes after the results.", "values": {"unscreened_plasma_energy_of_free_electrons_eV": 3.46, "least_unscreened_plasma_energy_over_polarisations_eV": 2.73, "polarisation_of_plasmon_and_onset": "along c", "lowest_plasmon_eV": 15.93, "interband_onset_eV": null, "reflectance_percent": {"450 nm": 43, "550 nm": 45, "633 nm": 44, "650 nm": 44}, "permittivity_at_633_nm": {"ε1": 5.6, "ε2": 14}, "dip_in_reflectance": {"wavelength_nm": 390, "reflectance_percent": 41}, "interband_ε2": {"0.5 eV": 58, "0.75 eV": 36, "1 eV": 22, "1.25 eV": 16, "1.5 eV": 15, "2 eV": 14, "3 eV": 12, "5 eV": 12}, "colour_CIELAB": {"L*": 72, "a*": -2, "b*": 1, "C*": 3}, "sunlight_absorbed_by_an_opaque_piece_percent": 50, "daylight_through_a_10_nm_film_percent": 29, "width_of_hyperbolic_range_eV": 0.0, "absorption_of_a_small_sphere_in_water_um2_per_um3": {"400 to 700 nm": 14, "700 to 1350 nm": 7.2}, "mean_interband_ε2_from_800_to_2500_nm": 27}, "structure": {"cell": {"a": 4.069, "b": 12.267, "c": 6.139}, "sites": [["Sc", "4c", 0, 0.0452, 0.25], ["Sc", "4c", 0, 0.7783, 0.25], ["Ge", "8f", 0, 0.3942, 0.0405]], "relaxed_in": "r²SCAN", "starting_structure": "a calculated one from the Alexandria database"}, "ground_state": {"method": "r²SCAN", "program": "dft", "energy_above_hull_meV_per_atom": 39, "magnetic_order": "none"}, "notes_on_the_results": {"notes": ["The free electrons' plasma energy is 3.46 eV (2.7 along a, 3.2 along b and 4.3 along c). The plasmon is given for light polarised along c, where the crystal conducts best. That polarisation's ε₁ first rises through zero at 1.77 eV, but with an ε₂ of 15 that is too damped to count as a plasmon. The lowest zero that is sharp, or has little loss, is the plasmon at 15.93 eV.", "For light polarised along c, the ε₂ of the transitions between bands is already over 1 at 0.3 eV, the lowest energy that is looked at, so no onset is given. A clear window, in which it stays under 1 just above the plasmon, is looked for only where the plasmon lies under 5 eV.", "At 633 nm, depending on the polarisation, it reflects 43% along a, 41% along b and 47% along c, a contrast of 6 points.", "The absorption of a small sphere of it in water has no strong, clear peak between 0.5 and 5 eV, but rises to 44 μm² per μm³ by 5 eV. The sphere's plasmon needs ε₁ near −3.5 and a small ε₂.", "From 0.55 eV to 1.77 eV, ε₁ is negative for one polarisation and positive for another, and that is the widest of several such stretches. But to count as hyperbolic it has to be larger in size than ε₂ in both, and no such range is 0.05 eV wide. Within that stretch it comes nearest at 0.77 eV, where ε is 8.7 + 26i along a, −7.1 + 42i along b and −41 + 45i along c.", "The remaining notes are on the crystal's structure and ground state.", "The crystal lies 39 meV per atom above another structure of this formula, one from the Materials Project in space group Cmcm too but with its atoms arranged differently."]}, "run_times": {"this_property": ["r²SCAN single point with independent-particle optics (8 atoms, 384 k-points, 117 bands, k·p interpolation between the k-points): 2.2 min on 4 vCPUs (AMD EPYC)."]}}